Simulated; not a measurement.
{"conductor": "W2N (fcc metal with ordered N in half of its octahedral holes)", "space_group": "I4_1/amd (141)", "shape": "a free-standing wire along [001]", "atoms_in_the_bare_cut's_repeat": "W8N4", "nominal_diameter_nm_at_r²SCAN's_lattice": 0.48, "series": ["The wires of W2N (fcc metal with ordered N in half of its octahedral holes) along [001]"], "about": "The ballistic conductance counts the channels that are open along the current, with the atoms at rest. It's the most that this perfect periodic structure could pass, with ideal contacts, and isn't a resistivity: a real line conducts far less once it's longer than a mean free path, and roughness can scatter its surface's states most.", "method": "Plane-wave PAW DFT in VASP, in r²SCAN, PBEsol and RPBE, at 450 eV, with the datasets N and W_sv, about 11 Å of vacuum and no dipole correction. The structure is r²SCAN's, and in PBEsol and RPBE it's scaled evenly to that method's own bulk volume, without being relaxed again. The self-consistent run, which gives the work function, has a Gaussian smearing of 0.06 eV, and k-points that span 60 Å or more. In its fixed potential we took the bands and their slopes at 32 k-points in r²SCAN, on a mesh that is 4 times as fine near the Fermi level. Our own script then continued each level linearly across its cell of that mesh, found the chemical potential at 300 K, and averaged the number of open channels over the electrons' energies. The bulk's values are calculated likewise, along the same direction. The nominal diameter and cross-section are those of a cylinder that holds the conductor's atoms at the bulk's mean volume for an atom. The excess energy is at 0 K, over as much of the bulk crystal as its atoms make. 1 fΩ m² is 10⁻¹⁵ Ω m², and one quantum is 77.5 µS.", "structure_found_by": "Of the round cuts of about this diameter through the crystal, we took the one that breaks the fewest bonds for its girth and keeps near the formula, by a count of bonds and not by DFT. It keeps r²SCAN's bulk lattice along its axis, in the shortest repeat. PBEsol relaxed all its atoms, both as cut and from a shaken start with no symmetry. The shaken one ended no lower, to within 5 meV, so r²SCAN then relaxed the other. Longer repeats and other packings weren't searched, so it needn't be the lowest form, and a real wire might reconstruct or break up. r²SCAN's relaxation has 0.1 eV of smearing, and k-points that span 80 Å or more. With those it also tried a start with parallel moments and one with mixed signs. The cell is 0.016 eV lower with moments, so it was relaxed again with them. r²SCAN's final run at that structure had a largest moment of 0.16 μB and a conductance along [001] of 0.599 per fΩ m². Another start ended in a different state, 21.5 meV higher, with a largest moment of 0.13 μB. We then relaxed the wire once more from that start, with k-points that span 150 Å and the final run's smearing, and with each stage taking the last one's density. On those k-points it ended 36 meV below the earlier structure, which wasn't relaxed again, and on the final run's it lay 35 meV below the first state. The results are all at this last structure, where the other methods start from its moments, and take a start from larger ones only if it ends over 3 meV lower. Another magnetic order may be lower still.", "tests": "Our sums gave free electrons' exact conductance within 1% in one, two and three dimensions, but they can miscount at a node or a small gap, usually upwards, unless the mesh there is very fine. Several metals' bulk conductances are within about 1% of those that a second code, our DFT code, gave by another method, and CoSi's and CuAl2's within 3%. A finer mesh moved most tested bulks' by at most about 1%. In six wires, of Cu, Ru, Mo, NiAl, CoSi and NbAs, a cutoff of 600 eV, 5 Å more vacuum or denser k-points in the self-consistent run moved r²SCAN's conductance by at most 1.3%, its excess energy by 0.2% and its work function by 0.09 eV (2%). Two other settings matter more. ", "lab_check": "The conductance hasn't been checked against measurements. The work functions missed our check, on 24 clean faces of ten elements, in films of 1.5 nm or more, against Derry, Kern and Worth's recommended values (as arXiv:1902.07811 quotes them). On average r²SCAN's were 0.28 eV (5.9%) off, PBEsol's 0.20 eV (4.2%) and RPBE's 0.41 eV (8.7%), mostly too low, where our mark was 5%. Their changes between faces were 38 to 43% off, against a mark of 35%, though about 89% had the right sign.", "doubts": ["Some of these results are doubtful; see the notes after them."], "results": {"r²SCAN": {"ballistic_conductance_along": {"[001]": {"in_quanta_of_2e2_over_h": 0.0387, "per_area_of_the_cross_section_per_fOhm_m2": 0.0163, "the_bulk's_per_fOhm_m2": 0.722, "over_the_bulk's": 0.0225, "quanta_with_the_chemical_potential_shifted_by_eV": {"-0.2": 0.742, "-0.1": 0.286, "+0.1": 0.842, "+0.2": 1.7}, "conductivity_over_the_bulk's_if_all_states_had_one_lifetime": 0.007}}, "gap_eV": 0.23, "density_of_states_at_the_chemical_potential_per_eV_and_atom_of_the_conductor": 0.0459, "the_bulk's_density_of_states": 0.504, "work_function_eV": 3.8, "excess_energy_eV_per_atom": 1.728, "excess_energy_per_nominal_surface_J_m2": 2.77, "moments_in_the_atoms'_spheres_muB": {"least": -0.3, "most": 0.31, "sum": 0.01}}, "PBEsol": {"lengths_scaled_by": 0.9955, "ballistic_conductance_along": {"[001]": {"in_quanta_of_2e2_over_h": 0.873, "per_area_of_the_cross_section_per_fOhm_m2": 0.37, "the_bulk's_per_fOhm_m2": 0.744, "over_the_bulk's": 0.497, "quanta_with_the_chemical_potential_shifted_by_eV": {"-0.2": 0.381, "-0.1": 1.04, "+0.1": 1.62, "+0.2": 1.35}, "percent_in_the_up_spin": 50, "conductivity_over_the_bulk's_if_all_states_had_one_lifetime": 0.151}}, "gap_eV": 0.05, "density_of_states_at_the_chemical_potential_per_eV_and_atom_of_the_conductor": 1.09, "the_bulk's_density_of_states": 0.529, "work_function_eV": 3.8, "excess_energy_eV_per_atom": 1.846, "excess_energy_per_nominal_surface_J_m2": 2.99, "moments_in_the_atoms'_spheres_muB": {"least": -0.12, "most": 0.12, "sum": 0.0}}, "RPBE": {"lengths_scaled_by": 1.0084, "ballistic_conductance_along": {"[001]": {"in_quanta_of_2e2_over_h": 0.572, "per_area_of_the_cross_section_per_fOhm_m2": 0.236, "the_bulk's_per_fOhm_m2": 0.722, "over_the_bulk's": 0.327, "quanta_with_the_chemical_potential_shifted_by_eV": {"-0.2": 0.185, "-0.1": 0.582, "+0.1": 1.78, "+0.2": 1.27}, "percent_in_the_up_spin": 49, "conductivity_over_the_bulk's_if_all_states_had_one_lifetime": 0.111}}, "gap_eV": 0.08, "density_of_states_at_the_chemical_potential_per_eV_and_atom_of_the_conductor": 0.751, "the_bulk's_density_of_states": 0.553, "work_function_eV": 3.66, "excess_energy_eV_per_atom": 1.48, "excess_energy_per_nominal_surface_J_m2": 2.34, "moments_in_the_atoms'_spheres_muB": {"least": -0.21, "most": 0.21, "sum": 0.0}}, "PBEsol+SOC": {"no_result": "It's magnetic in PBEsol, and we added spin–orbit coupling only where there are no moments."}}, "agreement_on_the_conductance_per_area": {"[001]": {"range_across_methods_as_percent_of_their_mean": 170, "it_is": "below the bulk's in every method"}}, "inside_the_wire": {"about": "In r²SCAN.", "a_bond_joins_atoms_of_the_ideal_cut_within_A": 2.53, "percent_of_the_bulk's_bonds_lost": 33, "mean_change_in_a_bond's_length_percent": 1.2, "widest_distance_across_between_nuclei_A": 3.3, "percent_of_atoms_that_lost_a_bond": 100}, "structure_in_r²SCAN": {"repeat_A": [[7.8595, 0.0, 0.0]], "currents'_directions": {"[001]": [1.0, 0.0, 0.0]}, "atoms_A": [["W", 2.214, 4.348, 5.074], ["W", 5.574, 4.47, 5.201], ["N", 0.014, 4.646, 4.939], ["W", 0.249, 4.53, 6.947], ["W", 4.18, 2.47, 5.178], ["W", 3.65, 4.378, 7.042], ["W", 7.578, 2.622, 5.082], ["N", 5.982, 4.649, 7.26], ["N", 2.056, 2.351, 4.864], ["W", 6.145, 2.651, 7.051], ["W", 1.643, 2.53, 6.922], ["N", 3.942, 2.355, 7.186]], "their_moments_muB": [0.1, 0.13, 0.0, -0.06, 0.06, -0.3, 0.31, 0.01, -0.01, -0.1, -0.13, 0.0]}, "notes_on_the_results": {"doubts": ["In PBEsol and RPBE the structure from r²SCAN's first relaxation is over 10 meV lower than this one, and has a conductance that differs by over a tenth. So any agreement between the methods rests on this structure.", "It has moments in r²SCAN, unlike the bulk in these runs. r²SCAN tends to overestimate a metal's moments, so they may be too large or spurious.", "The methods differ by over half on the largest moment, which is part of their spread.", "In r²SCAN two starts ended in different states of the spins, and this is the lowest that we found.", "In r²SCAN, PBEsol and RPBE it has a gap, so only thermal carriers conduct, and their number is very unsure, as these functionals usually underestimate gaps. The work function is then counted from within that gap."]}, "run_times": ["r²SCAN relaxation of a bulk crystal, in VASP, 2 runs (6 atoms): 112 to 322 s each on 16 vCPUs (AMD EPYC).", "r²SCAN bands of a bulk crystal, in VASP (6 atoms): 611 s on 32 vCPUs (AMD EPYC).", "PBEsol relaxation of a bulk crystal, in VASP, 2 runs (6 atoms): 56 to 221 s each on 16 vCPUs (AMD EPYC).", "PBEsol bands of a bulk crystal, in VASP (6 atoms): 318 s on 32 vCPUs (AMD EPYC).", "RPBE relaxation of a bulk crystal, in VASP, 2 runs (6 atoms): 102 to 159 s each on 16 vCPUs (AMD EPYC).", "RPBE bands of a bulk crystal, in VASP (6 atoms): 230 s on 32 vCPUs (AMD EPYC).", "PBEsol bands with spin–orbit coupling of a bulk crystal, in VASP (6 atoms): 969 s on 32 vCPUs (AMD EPYC).", "PBEsol relaxation of a wire, in VASP, 2 runs (12 atoms): 110 to 176 s each on 32 vCPUs (AMD EPYC).", "r²SCAN relaxation of a wire, in VASP, 2 runs (12 atoms): 258 to 515 s each on 32 vCPUs (AMD EPYC).", "r²SCAN single point of a wire, in VASP, 7 runs (12 atoms): 193 to 2,823 s each on 32 vCPUs (AMD EPYC, Intel Xeon).", "r²SCAN relaxation of a wire, in VASP, which ended unfinished (12 atoms): 775 s on 32 vCPUs (AMD EPYC).", "r²SCAN bands of a wire, in VASP (12 atoms): 1,437 s on 32 vCPUs (AMD EPYC).", "r²SCAN single point of a bulk crystal, in VASP (6 atoms): 156 s on 16 vCPUs (Intel Xeon).", "PBEsol bands of a wire, in VASP, 2 runs (12 atoms): 489 to 615 s each on 32 vCPUs (AMD EPYC).", "PBEsol single point of a wire, in VASP, 2 runs (12 atoms): 76 to 460 s each on 32 vCPUs (AMD EPYC).", "PBEsol single point of a bulk crystal, in VASP (6 atoms): 80 s on 16 vCPUs (AMD EPYC).", "RPBE bands of a wire, in VASP, 2 runs (12 atoms): 488 to 585 s each on 32 vCPUs (AMD EPYC).", "RPBE single point of a wire, in VASP, 2 runs (12 atoms): 74 to 76 s each on 32 vCPUs (AMD EPYC).", "RPBE single point of a bulk crystal, in VASP (6 atoms): 210 s on 16 vCPUs (AMD EPYC).", "PBEsol bands with spin–orbit coupling of a wire, in VASP (12 atoms): 849 s on 32 vCPUs (Intel Xeon).", "r²SCAN relaxation and then bands of a wire, in VASP, 2 runs (12 atoms): 1,860 to 5,240 s each on 32 vCPUs (AMD EPYC, Intel Xeon)."]}